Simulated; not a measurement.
{"formula": "Ca3Ge2P4", "space_group": "P2_1/c", "property": "point defect", "of": {"defect": "Ge vacancy", "site": ["Ge", "4e", 0.2092, 0.6259, 0.0303]}, "method": {"name": "r²SCAN supercell at one k-point, searched from several starting structures in PBEsol, corrected for its size, and set against HSE06's band edges", "program": "VASP 6.6.1, with our DFT code for the band edges and the permittivity, and pydefect 0.10.1 for the correction"}, "caution": "Some of these results are doubtful; see the notes after them.", "structure": {"cell": {"a": 7.127, "b": 17.474, "c": 7.056, "beta": 111.73}, "sites": [["Ca", "4e", 0.2157, 0.1831, 0.0117], ["Ca", "4e", 0.2571, 0.0607, 0.5115], ["Ca", "4e", 0.2622, 0.5596, 0.5043], ["Ge", "4e", 0.2092, 0.6259, 0.0303], ["Ge", "4e", 0.3187, 0.742, 0.9158], ["P", "4e", 0.0049, 0.5592, 0.7502], ["P", "4e", 0.0367, 0.6852, 0.224], ["P", "4e", 0.4905, 0.1974, 0.7731], ["P", "4e", 0.4998, 0.5661, 0.2448]], "relaxed_in": "r²SCAN", "starting_structure": "a measured one from the Crystallography Open Database"}, "values": {"host_band_gap_eV": 1.38, "stable_charges": null, "transition_levels": [{"charges": "+2/0", "above_valence_band_eV": 0.58, "below_conduction_band_eV": 0.79}, {"charges": "0/-2", "above_valence_band_eV": null, "below_conduction_band_eV": null}, {"charges": "-2/-3", "above_valence_band_eV": null, "below_conduction_band_eV": null}], "formation_energy_with_fermi_level_at_valence_band_top_eV": {"+2": 0.33, "0": 1.5, "-2": null, "-3": 4.96, "-4": 6.39}, "formation_energy_with_fermi_level_in_mid_gap_eV": 1.5, "growth_for_these_energies": {"favours_the_defect": "most", "chemical_potentials_from_elements_at_0_K_eV": {"Ge": -0.19}, "in_equilibrium_with": ["solid Ca₅P₈ from the Materials Project", "solid CaP from the Materials Project"]}, "opposite_growth": {"chemical_potentials_from_elements_at_0_K_eV": {"Ge": 0.0}, "in_equilibrium_with": ["elemental Ge"], "adds_to_formation_energy_eV": 0.19}, "unpaired_electrons": {"+2": 0, "0": 0, "-2": 0, "-3": 1}}, "ground_state": {"method": "r²SCAN", "program": "our DFT code", "energy_above_hull_meV_per_atom": 0, "magnetic_order": "none"}, "notes_on_the_results": {"notes": ["Charges from +2 to −4 were calculated, in a supercell of 108 atoms whose images lie 11.7 Å apart. There, at one mean-value k-point, away from Γ, VASP relaxed 24 defect structures with PBEsol, and then, with r²SCAN, the best at each charge that the defect held. A relaxation stops, often at its first step in the second functional, once it is predicted to gain under 4 meV more in the first or 8 meV in the second, and that gain is counted. One that runs out of steps may have up to 50 meV left. The size correction (after Kumagai and Oba) uses a static permittivity of 15.0 to 16.5 by axis. Of two sites it is on the one that is lowest at a charge of 0, by 1.04 eV in PBEsol. Its other charges were started only there, and on another site its levels may differ.", "Aligned by the mean electrostatic potential, HSE06's valence-band top lies 0.22 eV below r²SCAN's, and its conduction-band bottom 0.15 eV above r²SCAN's, whose gap is 1.00 eV with the supercell's settings. Unless it is said below, a deep level stays put while those edges move, so its depth changes by that edge's shift.", "The level (+2/0) is where those two charges cross, but the charge +1 may be stable between them, since its electron might trap itself in so polar a crystal, and no distortion that would trap it was calculated. The charge of 0 may not be stable at all, since the state at a charge of +1 may lie lower.", "At a charge of 0, one P atom nearby moves 2.3 Å, into the empty site, and then has 2 P at 2.21 Å and 1 Ge at 2.41 Å. At a charge of +2, one P atom nearby moves 2.2 Å, into the empty site, and then has 2 P at 2.19 to 2.21 Å and 1 Ge at 2.38 Å. At a charge of −3, with one unpaired electron and 41% of the atoms' spin on one Ge, one Ge atom nearby moves 2.0 Å, into the empty site (so that the vacancy is then on that atom's site), and then has 3 P at 2.37 to 2.48 Å.", "At a charge of −2 it or the atoms near it can rearrange, but the best such structure that was found misses being stable by 0.33 eV where it comes nearest: one Ge atom nearby moves 1.6 Å, to lie between two empty sites, and then has 4 P at 2.36 to 2.52 Å.", "The following capture's numbers are only for information, and aren't settled, since the energy of one of its two charges isn't. At a charge of −3 the defect can capture a hole from the valence-band top, which frees 0.82 eV. The atoms then move, by 10.0 amu^½ Å in mass-weighted distance, and give 0.06 eV to phonons, so the emission peaks at 0.76 eV. Of that relaxation, 0.04 eV is the correction for the cell's size, mostly for the ions' polarisation beyond it. The motion and its forces are only those within the cell. They relax too little within the cell for the phonons' energy to be told from noise, but by a classical estimate the band is 0.13 eV wide at half its height at 300 K. As it came, that energy is 79 meV, for a Huang–Rhys factor of 0.8, which is only for information. The two states' parabolas cross 2.3 eV up, which is the classical barrier to capture without light. Any error in HSE06's gap passes into these energies. This capture is at the level (−2/−3), 0.82 eV above the valence-band top and 0.55 eV below the conduction-band bottom. That isn't among the levels above, since the state at a charge of −2 misses being stable by 0.33 eV where it comes nearest. In that state, one Ge atom nearby moves 1.6 Å, to lie between two empty sites, and then has 4 P at 2.36 to 2.52 Å.", "These further numbers aren't settled. States at a charge of +1 and −1 aren't counted, since a carrier might trap itself more deeply. If they are counted, then by r²SCAN's own states, at +2, +1, 0, −1, −2, −3 and −4, the metastable (−1/−2) lies 0.56 eV above the valence-band top, the metastable (+2/+1) lies 0.52 eV below the conduction-band bottom and (0/−3) lies 0.22 eV below the conduction-band bottom.", "The closed shell at a charge of −2 came out unstable beside a stable open one, from whose structure it wasn't started. So a lower form or spin of it may have been missed, and its energy and levels aren't settled. Two or more of the vacancy's holes can bond the anions around it in many ways, and the search began from few of those. In our tests on cations' vacancies a wider one lowered some states by over 1 eV, and changed the stable charges of 25 of 38, mostly by adding a positive one low in the gap. So at the charges that hold that many holes the energy may be too high, and a stable charge or a level may be missing or wrong. A charge of −1 may be stable too, since there is only a bound on its energy.", "These numbers aren't settled, and are only for information. The charges that came out stable are +2, 0 and −3. With the Fermi level at the valence-band top, the formation energy came out at 4.14 eV at a charge of −2. Counted from the valence-band top, the runs put the level (0/−3) at 1.16 eV.", "The size correction reaches 1.6 eV, so the energy at a charge of −4 is less sure. At a charge of 0 and +2 it has in effect become P on Ge's site beside a vacancy of P. No barrier to that change was calculated, so a plain vacancy may persist, with other levels. At a charge of −3 the vacancy has moved from the site that is named to a neighbouring one, which may be of another kind. Only the nearest neighbours are listed, so longer bonds may be left out.", "The remaining notes are on the crystal's structure and ground state.", "At its size, the gap in r²SCAN is typically 20 to 40% too narrow, by our tests, and can be under half the real one."], "on_the_method": {"known_error": "This sort of defect wasn't checked systematically, but donors' levels deeper than 0.1 eV were 0.4 eV from measured ones on average, and anion vacancies' 0.6 eV; formation energies were 0.5 eV off for Schottky and Frenkel pairs, nearly all in halides, and a like calculation of neutral oxygen vacancies was 0.8 eV off."}}, "run_times": {"this_property": ["Our DFT code, r²SCAN single point (36 atoms, 12 k-points): 24 s on 4 vCPUs (AMD EPYC).", "Our DFT code, HSE06 single point (36 atoms, 12 k-points): 3.9 min on 32 vCPUs (AMD EPYC).", "Our DFT code, r²SCAN single point with band energies (36 atoms, 24 k-points, bands at 4 k-points): 21 s on 16 vCPUs (AMD EPYC).", "Our DFT code, r²SCAN DFPT Γ-point phonons, permittivity and Born charges with their ground state (36 atoms, 30 k-points, further k-points of its own for the field's response): 10 min on 16 vCPUs (AMD EPYC).", "pydefect, finite-size charge corrections, 28 runs: 2 to 4 s each on 4 vCPUs, summing to 71 s.", "Its runs, timed or not, include those on the perfect crystal, and any on an element, but not those behind its hull of competing phases."]}}